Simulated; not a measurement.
{"formula": "LiC6", "space_group": "P6/mmm", "property": "optical response and colour of a metal", "method": {"name": "r²SCAN", "program": "dft", "known_error": "In our tests on 21 metals, its reflectance near 633 nm missed the measured one by 4 percentage points in the median, but by 19 to 28 in copper, TiN and AuAl₂, and in an earlier test by 38 in VN."}, "notes": ["The spectrum is that of independent particles, without local fields or spin–orbit coupling. The free electrons' damping isn't calculated, but taken as 0.1 eV. The transitions between bands are smeared by 0.1 eV, and their lifetimes, which would smooth peaks and dips, are left out.", "A reflectance is a flat surface's at normal incidence, and the colour is that of its mirror reflection in daylight. They and ε are means over polarisations. The film is free-standing and has that mean ε, and the sunlight is AM1.5G. The sphere is far smaller than the wavelength, and a value for a range is a mean over photon energy. The dip is the lowest clear local minimum from 390 to 750 nm, and its place is only rough.", "The lowest plasmon is taken as the first energy at which ε₁ rises through zero with an ε₂ under 2, or under 5 if that zero is sharp. The strongest peak of energy loss can lie far higher."], "values": {"unscreened_plasma_energy_of_free_electrons_eV": 5.89, "least_unscreened_plasma_energy_over_polarisations_eV": 2.79, "polarisation_of_plasmon_and_onset": "across c", "lowest_plasmon_eV": 2.82, "interband_onset_eV": null, "width_of_clear_window_above_plasmon_eV": 0.15, "reflectance_percent": {"450 nm": 24, "550 nm": 62, "633 nm": 63, "650 nm": 63}, "permittivity_at_633_nm": {"ε1": -5.1, "ε2": 0.53}, "dip_in_reflectance": {"wavelength_nm": 420, "reflectance_percent": 6}, "interband_ε2": {"0.5 eV": 4.9, "0.75 eV": 1.2, "1 eV": 0.49, "1.25 eV": 0.23, "1.5 eV": 0.12, "2 eV": 0.07, "3 eV": 0.74, "5 eV": 2.2}, "plasmonic_quality_−ε1/ε2_at_633_nm": 9.6, "colour_CIELAB": {"L*": 82, "a*": -13, "b*": 35, "C*": 37}, "sunlight_absorbed_by_an_opaque_piece_percent": 32, "daylight_through_a_10_nm_film_percent": 92, "width_of_hyperbolic_range_eV": 1.09, "absorption_of_a_small_sphere_in_water_um2_per_um3": {"400 to 700 nm": 45, "700 to 1350 nm": 11}, "mean_interband_ε2_from_800_to_2500_nm": 0.91}, "measured": ["Measured: plasma energy 5.5 eV (in the basal plane, optical reflectance)."], "structure": {"cell": {"a": 4.306, "c": 3.681}, "sites": [["Li", "1a", 0, 0, 0], ["C", "6k", 0.3336, 0, 0.5]], "relaxed_in": "r²SCAN", "starting_structure": "a calculated one from the Materials Project"}, "ground_state": {"method": "r²SCAN", "program": "dft", "energy_above_hull_meV_per_atom": 2, "magnetic_order": "none"}, "notes_on_the_results": {"notes": ["The free electrons' plasma energy is 5.89 eV (6.9 across c and 2.8 along c). The plasmon is given for light polarised across c, where the crystal conducts best. With the transitions between bands, the lowest plasmon lies at 2.82 eV, where that polarisation's ε₁ rises through zero and ε₂, with the free electrons' part, is 0.79. By axis, the lowest plasmons are: 2.82 eV across c and 1.58 eV along c.", "Up to 8 eV, the mean ε₂ of the transitions between bands has a local peak of 5.2 at 4.3 eV. For light polarised across c, the ε₂ of the transitions between bands is already over 1 at 0.3 eV, the lowest energy that is looked at, so no onset is given. But it falls under 1 higher up. Counting only energies below 5 eV, it stays there longest from 0.91 eV, and that stretch ends at 2.96 eV. It stays under 1 from the plasmon up to 2.96 eV, which is a clear window of 0.15 eV.", "At 633 nm, by axis, ε is −8.2 + 0.72i across c and 1.1 + 0.16i along c. Depending on the polarisation, it reflects 95% across c and 0% along c, a contrast of 95 points.", "Between 0.5 and 5 eV, a small sphere of it in water absorbs with its most prominent peak at 2.38 eV, where its cross-section for each volume is 396 μm² per μm³ and ε is −3.5 + 0.42i for the polarisation that absorbs most. The sphere's plasmon needs ε₁ near −3.5 and a small ε₂.", "From 1.63 eV to 2.72 eV the crystal is hyperbolic: ε₁ is negative for one polarisation and positive for another, and in both larger in size than ε₂. The loss matters least at 2.11 eV, where ε is −6.3 + 0.58i across c and 1.4 + 0.13i along c. Its lower end is set by the positive ε₁, and just beyond it ε is 0.17 + 0.19i along c. Its upper end is set by the negative ε₁, and just beyond it ε is −0.58 + 0.61i across c."]}, "run_times": {"this_property": ["r²SCAN single point with independent-particle optics (7 atoms, 1,200 k-points, 22 empty bands): 99 s on 4 vCPUs (AMD EPYC)."]}}